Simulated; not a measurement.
{"formula": "Sc8CP3Te4", "space_group": "R-3m", "property": "electric field gradients and quadrupole couplings", "method": {"name": "r²SCAN", "program": "dft", "known_error": "In our tests on 74 crystals, 83 quadrupole couplings of various elements lay typically 10% from the measured ones, and within 25% four times in five, though small ones can be far off."}, "notes": ["The gradients are for atoms at rest. Vzz is the tensor's principal value of largest size. A coupling is the size of eQVzz/h, for the isotope's tabulated quadrupole moment Q (Stone, IAEA, INDC(NDS)-0833, 2021). A site's number counts its element's sites in the structure's order.", "Spin–orbit coupling is left out, which can move the gradients at and beside Te. In our tests it moved some heavy elements' by next to nothing, and Bi's in Bi₂Se₃ by over half."], "caution": "Some of these results are doubtful; see the notes after them.", "structure": {"cell": {"a": 7.673, "c": 19.818}, "sites": [["Sc", "6c", 0, 0, 0.2648], ["Sc", "18h", 0.154, 0.846, 0.0653], ["C", "3a", 0, 0, 0], ["P", "9e", 0.5, 0, 0], ["Te", "3b", 0, 0, 0.5], ["Te", "9d", 0.5, 0, 0.5]], "relaxed_in": "r²SCAN", "starting_structure": "a calculated one from the Alexandria database"}, "values": {"sites": {"Sc1": {"Vzz_1e21_V_per_m2": 0.61, "asymmetry": 0.0, "Vzz_axis": "along c", "isotope": "45Sc", "quadrupole_coupling_size_MHz": 3.24, "highest_NQR_line_MHz": 0.695}, "Sc2": {"Vzz_1e21_V_per_m2": -0.67, "asymmetry": 0.29, "Vzz_axis": "towards a neighbouring C", "isotope": "45Sc", "quadrupole_coupling_size_MHz": 3.57, "highest_NQR_line_MHz": 0.758}, "C": {"Vzz_1e21_V_per_m2": 0.06, "asymmetry": 0.0}, "P": {"Vzz_1e21_V_per_m2": -0.45, "asymmetry": 0.91}, "Te1": {"Vzz_1e21_V_per_m2": 5.5, "asymmetry": 0.0}, "Te2": {"Vzz_1e21_V_per_m2": 7.75, "asymmetry": 0.65}}}, "ground_state": {"method": "r²SCAN", "program": "dft", "energy_above_hull_meV_per_atom": 42, "magnetic_order": "none"}, "notes_on_the_results": {"notes": ["At Sc1, a coarser mesh of k-points changes the gradient by 5%.", "At C, P, Te1 and Te2, a coarser mesh of k-points may change the gradient by up to a quarter, or by 0.04 × 10²¹ V/m² where it is small.", "Where the asymmetry is near 1, Vzz's sign and axis say little."]}, "run_times": {"this_property": ["r²SCAN single point with electric field gradients, 2 runs (16 atoms): 12 s (9×9×9 k-mesh) and 14 s (320 k-points) on 16 vCPUs."]}}